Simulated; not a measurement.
{"formula": "Ag2GeTe2S", "space_group": "Cmc2_1", "property": "surface energy and band edges", "of": {"face": "(1 0 0)", "termination": "Te, with Ag at 0.32 Å beneath it as cut"}, "method": {"name": "r²SCAN+rVV10 on a slab, with HSE06 for the band edges that are marked so", "program": "dft", "known_error": "In our tests on ten faces, ionisation energies were on average 0.4 eV off in HSE06 and 0.8 in r²SCAN, and up to 1.1 and 1.7 too low (MgO), and seven faces' affinities 0.3 and 0.4 eV off on average, and up to 0.9 and 1.2; the surface energy is untested."}, "notes": ["The cut breaks 8.0 Ag–Te (2.87 Å) bonds per nm², for the two new faces together.", "The slab is bare and stoichiometric. A learned potential (PET-OMat) chose its cut and starting positions, from which r²SCAN+rVV10 relaxed it, with its middle held. A reconstruction may have been missed.", "The values leave out spin–orbit coupling.", "The remaining notes are on the crystal's structure and ground state.", "r²SCAN+rVV10 puts Cu's and Ag's filled d levels too high, so such a compound's gap is typically 0.6 to 1.1 eV too narrow, and can close."], "structure": {"cell": {"a": 13.102, "b": 7.352, "c": 6.824}, "sites": [["Ag", "8b", 0.1386, 0.1679, 0], ["Ge", "4a", 0, 0.355, 0.4977], ["Te", "8b", 0.1633, 0.1932, 0.3988], ["S", "4a", 0, 0.3616, 0.8517]], "relaxed_in": "r²SCAN+rVV10", "starting_structure": "a calculated one from the Alexandria database", "slab": {"atoms": 36, "thickness_A": 19.7, "surface_cell": {"a": 6.82, "b": 7.35, "gamma": 90.0}}}, "values": {"surface_energy_J_per_m2": 0.22, "ionisation_energy_eV": 4.99, "electron_affinity_eV": 4.75, "ionisation_energy_hse06_eV": 5.24, "electron_affinity_hse06_eV": 4.56, "gap_at_face_eV": 0.24, "tensile_surface_stress_averaged_over_directions_N_per_m": 0.3, "outer_atoms_move_out_from_slab_middle_A": {"Te": 0.06}}, "ground_state": {"method": "r²SCAN+rVV10", "program": "dft", "energy_above_hull_meV_per_atom": 59, "magnetic_order": "none"}, "run_times": {"this_property": ["The learned potential PET-OMat, first guess at the structure, which DFT may not use (12 atoms): 10 s on 4 vCPUs (AMD EPYC).", "The learned potential PET-OMat, screening and relaxations of candidate slabs, 3 runs (at most 128 atoms): from 57 s (1 face) to 6.0 min (12 faces) on 16 vCPUs (AMD EPYC), summing to 8.5 min.", "r²SCAN+rVV10 relaxation in a fixed cell, 2 runs (12 k-points, cell with vacuum): 59 s (24 atoms, 7 steps) and 2.1 min (36 atoms, 5 steps) on 4 vCPUs.", "r²SCAN+rVV10 relaxation in a fixed cell, 5 runs (cell with vacuum): from 36 s (24 atoms, 12 k-points, 7 steps) to 6.0 min (72 atoms, 15 k-points, 8 steps) on 16 vCPUs, summing to 12 min.", "r²SCAN+rVV10 single point, 8 runs: from 21 s (12 atoms, 120 k-points) to 62 s (12 atoms, 640 k-points) on 4 vCPUs, summing to 4.9 min.", "r²SCAN+rVV10 single point, 10 runs: from 21 s (24 atoms, 60 k-points) to 5.1 min (72 atoms, 40 k-points, cell with vacuum) on 16 vCPUs, summing to 19 min.", "r²SCAN+rVV10 single point with band energies, 2 runs (36 atoms, 20 k-points, bands at 16 k-points, cell with vacuum): 61 to 73 s each on 16 vCPUs (AMD EPYC).", "r²SCAN+rVV10 single point with band energies, 2 runs (12 atoms, bands at 1 k-point): 17 s (48 k-points) and 21 s (64 k-points) on 4 vCPUs.", "HSE06 single point with band energies (12 atoms, 48 k-points, bands at 5 k-points): 43 s on 16 vCPUs (AMD EPYC).", "HSE06 single point (12 atoms, 48 k-points): 75 s on 16 vCPUs (AMD EPYC).", "HSE06 single point with band energies (12 atoms, 48 k-points, bands at 4 k-points): 47 s on 16 vCPUs (AMD EPYC).", "HSE06 single point, 2 runs (24 atoms, 9 k-points, cell with vacuum): 67 to 73 s each on 16 vCPUs (AMD EPYC).", "Together these used 13 vCPU-hours.", "These runs were for 4 cuts of its faces together."]}}